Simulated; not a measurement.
{"formula": "Cu2F3", "space_group": "Imm2", "property": "optical response and colour of a metal", "method": {"name": "r²SCAN+U (U = 3 eV on Cu)", "program": "dft", "known_error": "In our tests on 21 metals, its reflectance near 633 nm missed the measured one by 4 percentage points in the median, but by 19 to 28 in copper, TiN and AuAl₂, and in an earlier test by 38 in VN."}, "notes": ["The spectrum is that of independent particles, without local fields or spin–orbit coupling. The free electrons' damping isn't calculated, but taken as 0.1 eV. The transitions between bands are smeared by 0.1 eV, and their lifetimes, which would smooth peaks and dips, are left out.", "A reflectance is a flat surface's at normal incidence, and the colour is that of its mirror reflection in daylight. They and ε are means over polarisations. The film is free-standing and has that mean ε, and the sunlight is AM1.5G. The sphere is far smaller than the wavelength, and a value for a range is a mean over photon energy. The dip is the lowest clear local minimum from 390 to 750 nm, and its place is only rough.", "The lowest plasmon is taken as the first energy at which ε₁ rises through zero with an ε₂ under 2, or under 5 if that zero is sharp. The strongest peak of energy loss can lie far higher.", "The remaining notes are on the crystal's structure and ground state.", "r²SCAN+U can choose the wrong magnetic order, or give one to a crystal that really has none."], "caution": "The crystal's structure or ground state is in some doubt; see the notes after the results.", "values": {"unscreened_plasma_energy_of_free_electrons_eV": 1.82, "least_unscreened_plasma_energy_over_polarisations_eV": 0.54, "polarisation_of_plasmon_and_onset": "along a", "lowest_plasmon_eV": 1.71, "interband_onset_eV": null, "width_of_clear_window_above_plasmon_eV": 1.11, "reflectance_percent": {"450 nm": 5, "550 nm": 9, "633 nm": 10, "650 nm": 9}, "permittivity_at_633_nm": {"ε1": 2.9, "ε2": 0.99}, "dip_in_reflectance": {"wavelength_nm": 500, "reflectance_percent": 2}, "interband_ε2": {"0.5 eV": 0.28, "0.75 eV": 0.0, "1 eV": 0.0, "1.25 eV": 0.01, "1.5 eV": 0.04, "2 eV": 1.1, "3 eV": 0.73, "5 eV": 0.56}, "colour_CIELAB": {"L*": 33, "a*": 10, "b*": 11, "C*": 15}, "sunlight_absorbed_by_an_opaque_piece_percent": 81, "daylight_through_a_10_nm_film_percent": 87, "width_of_hyperbolic_range_eV": 1.13, "absorption_of_a_small_sphere_in_water_um2_per_um3": {"400 to 700 nm": 6.7, "700 to 1350 nm": 14}, "mean_interband_ε2_from_800_to_2500_nm": 0.02}, "structure": {"cell": {"a": 4.037, "b": 9.547, "c": 3.177}, "sites": [["Cu", "4d", 0, 0.1537, 0], ["F", "2a", 0, 0, 0.4216], ["F", "4d", 0, 0.3102, 0.5742]], "relaxed_in": "r²SCAN+U (U = 3 eV on Cu)", "starting_structure": "a calculated one from the Open Quantum Materials Database"}, "ground_state": {"method": "r²SCAN+U", "program": "dft", "energy_above_hull_meV_per_atom": 147, "magnetic_order": "ferromagnetic", "kind_of_order_is_decided_in_this_method": false}, "notes_on_the_results": {"notes": ["The free electrons' plasma energy is 1.82 eV (3.0 along a, 0.5 along b and 0.6 along c). The plasmon is given for light polarised along a, where the crystal conducts best. With the transitions between bands, the lowest plasmon lies at 1.71 eV, where that polarisation's ε₁ rises through zero and ε₂, with the free electrons' part, is 0.31. By axis, the lowest plasmons are: 1.71 eV along a, 0.57 eV (a zero at 0.11 eV is too damped) along b and 0.50 eV along c.", "Up to 8 eV, the mean ε₂ of the transitions between bands has local peaks of 1.7 at 2.2 eV, 0.78 at 2.9 eV and 1.5 at 6.4 eV. For light polarised along a, the ε₂ of the transitions between bands is already over 1 at 0.3 eV, the lowest energy that is looked at, so no onset is given. But it falls under 1 higher up. Counting only energies below 5 eV, it stays there longest from 0.41 eV, and that stretch ends at 2.82 eV. It stays under 1 from the plasmon up to 2.82 eV, which is a clear window of 1.11 eV.", "At 633 nm, depending on the polarisation, it reflects 5% along a, 11% along b and 13% along c, a contrast of 8 points.", "Between 0.5 and 5 eV, a small sphere of it in water absorbs with its most prominent peak at 1.20 eV, where its cross-section for each volume is 79 μm² per μm³ and ε is −3.6 + 0.54i for the polarisation that absorbs most. The sphere's plasmon needs ε₁ near −3.5 and a small ε₂.", "From 0.52 eV to 1.65 eV the crystal is hyperbolic: ε₁ is negative for one polarisation and positive for another, and in both larger in size than ε₂. The loss matters least at 1.03 eV, where ε is −5.9 + 0.84i along a, 2.4 + 0.03i along b and 2.6 + 0.03i along c. Its lower end is set by the positive ε₁, and just beyond it ε is 0.13 + 0.35i along c. Its upper end is set by the negative ε₁, and just beyond it ε is −0.29 + 0.30i along a.", "r²SCAN+U puts the filled d bands of Cu too high, so any transitions from them begin too low, in a true metal by some tenths of an eV. These are the figures of the magnetic order that is given, and can change much with that order. The plasma energy and colour can be far off if the moments are false. Its free electrons move almost only along one direction. Such a metal often opens a gap by a Peierls distortion, which needs a larger cell or less symmetry than the relaxation allows.", "The remaining notes are on the crystal's structure and ground state.", "Another structure of this formula, one built by analogy with a form of Ag₂F₃, in space group C2/c, lies 22 meV per atom below the crystal.", "The lowest calculated mixture of competing phases rests on the fitted energy of Cu, with which that metal's compounds are usually off by 0.1 eV for each of its atoms, and seldom by over 0.3. Alloys and other metal-rich compounds of Cu are left out in r²SCAN+U, and one of them might lower the mixture.", "The magnetic order is undecided, since the lowest states are too close to rank with confidence.", "The crystal comes out as a metal with its U, which suits insulators: a U favours moments, and an order of charges or orbitals that would open a gap can be missed."]}, "run_times": {"this_property": ["r²SCAN+U single point with independent-particle optics (5 atoms, 1,536 k-points, 21 empty bands, spin-polarised): 48 min on 4 vCPUs (AMD EPYC)."]}}